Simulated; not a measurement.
{"formula": "MnGa2SbO8", "space_group": "Cmmm", "property": "magnetic ground state among collinear orders", "method": {"name": "r²SCAN+U (U = 1.7 eV on Mn)", "program": "dft", "known_error": "On oxides and halides with a U in our tests, it told rightly whether a magnet has a net moment or is an antiferromagnet in 158 of 184, missed measured ordered moments by 0.3 μB on average, and gave an order to 10 of 11 that really have none. Its competing phases and elements may have used one too. Put on one zero, their energies agreed within 0.13 meV per atom in nine of ten, but about one magnetic run in fifty ended in another state."}, "notes": ["The moments are spins alone, and a site's is that within a sphere whose radius is about 0.4 of its atom's shortest bond.", "A label such as O1 counts that element's sites, in the structure's order.", "The values with spin–orbit coupling rest on a further run, with no atom moved and the spins started along c. All the others leave it out.", "The polarisation is averaged over about 0.1 eV.", "Moments that are too large can reverse the polarisation's sign, as they do in iron."], "caution": "Some of these results are doubtful; see the notes after them.", "values": {"magnetic_order": "ferromagnetic", "kind_of_order_is_decided_in_this_method": false, "net_moment_μB_per_formula_unit": 2.0, "magnetisation_T": 0.19, "site_moments_μB": {"Mn": 2.56, "O1": -0.32, "O3": -0.06}, "spin_polarisation_at_fermi_level_percent": 94, "with_spin_orbit": {"sizes_of_spin_moments_μB": {"Mn": 2.56, "O": {"from": 0.01, "to": 0.32}}, "net_spin_moment_μB_per_formula_unit": 2.0}, "without_it_on_the_same_k_points": {"sizes_of_spin_moments_μB": {"Mn": 2.56, "O": {"from": 0.01, "to": 0.32}}, "net_spin_moment_μB_per_formula_unit": 2.0}, "list_of_orders": [{"order": "parallel spins", "energy_meV_per_magnetic_atom": 0}, {"order": "spins opposed in none of the Mn–Mn pairs at 4.53 Å, all at 5.99 Å and none at 6.35 Å", "energy_meV_per_magnetic_atom": 1.1}, {"order": "spins opposed in half of the Mn–Mn pairs at 4.53 Å, all at 5.99 Å and none at 6.35 Å", "energy_meV_per_magnetic_atom": 17.7}, {"order": "spins opposed in half of the Mn–Mn pairs at 4.53 Å, all at 5.99 Å and all at 6.35 Å", "energy_meV_per_magnetic_atom": 25}, {"order": "spins opposed in all of the Mn–Mn pairs at 4.53 Å, all at 5.99 Å and none at 6.35 Å", "energy_meV_per_magnetic_atom": 34}]}, "structure": {"cell": {"a": 6.35, "b": 6.465, "c": 5.993}, "sites": [["Mn", "2a", 0, 0, 0], ["Ga", "4l", 0, 0.5, 0.2489], ["Sb", "2d", 0, 0, 0.5], ["O", "4g", 0.2963, 0, 0], ["O", "4h", 0.3068, 0, 0.5], ["O", "8n", 0, 0.1932, 0.2391]], "relaxed_in": "r²SCAN+U (U = 1.7 eV on Mn)", "starting_structure": "a calculated one from the Alexandria database"}, "ground_state": {"method": "r²SCAN+U", "program": "dft", "energy_above_hull_meV_per_atom": 88}, "notes_on_the_results": {"notes": ["By their coarse meshes of k-points, the list's energies can be several meV off.", "The magnetic order is undecided, since the lowest states are too close to rank with confidence. One of them has opposed spins and no net moment, and the values are for another.", "This is the lowest state found from 12 collinear starts. The list's distances and energies, per Mn, are from rougher runs with fewer k-points, on the structure relaxed from parallel spins. With the full k-points, and relaxed only where that promised a gain, the best other state lies 0.8 meV per Mn higher. The list leaves out further states, from +25 up.", "The electrons with a U may settle in several states, and this is the lowest that a search found in this cell.", "The minority spin has a gap of 2.47 eV, with the Fermi level within 0.05 eV of its lower edge.", "The crystal comes out as a metal with its U, which suits insulators: a U favours moments, and an order of charges or orbitals that would open a gap can be missed."]}}